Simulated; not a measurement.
{"formula": "MoFe4Ni", "space_group": "F-43m", "property": "optical response and colour of a metal", "method": {"name": "r²SCAN", "program": "dft", "known_error": "In our tests on 21 metals, its reflectance near 633 nm missed the measured one by 4 percentage points in the median, but by 19 to 28 in copper, TiN and AuAl₂, and in an earlier test by 38 in VN."}, "notes": ["The spectrum is that of independent particles, without local fields or spin–orbit coupling. The free electrons' damping isn't calculated, but taken as 0.1 eV. The transitions between bands are smeared by 0.1 eV, and their lifetimes, which would smooth peaks and dips, are left out.", "A reflectance is a flat surface's at normal incidence, and the colour is that of its mirror reflection in daylight. They and ε are means over polarisations. The film is free-standing and has that mean ε, and the sunlight is AM1.5G. The sphere is far smaller than the wavelength, and a value for a range is a mean over photon energy. The dip is the lowest clear local minimum from 390 to 750 nm, and its place is only rough.", "These are the figures of the magnetic order that is given, and can change much with that order. The plasma energy and colour can be far off if the moments are false.", "The lowest plasmon is taken as the first energy at which ε₁ rises through zero with an ε₂ under 2, or under 5 if that zero is sharp. The strongest peak of energy loss can lie far higher. Over 8 eV ε₁ often grazes zero, so the plasmon can be many eV wide, and another zero could have counted. Its energy hasn't been tested against measurement.", "The remaining notes are on the crystal's structure and ground state.", "r²SCAN puts the magnetic metals Cr, Fe and Co too low in energy beside many of their compounds, so one that has been made can seem unstable, most of all where that element is among its competing phases.", "r²SCAN can give a metal moments that are too large, or that the real one lacks, and can choose the wrong order."], "structure": {"cell": {"a": 6.616}, "sites": [["Mo", "4a", 0, 0, 0], ["Fe", "16e", 0.625, 0.625, 0.625], ["Ni", "4c", 0.25, 0.25, 0.25]], "relaxed_in": "r²SCAN", "starting_structure": "a calculated one from the Alexandria database"}, "values": {"unscreened_plasma_energy_of_free_electrons_eV": 3.34, "lowest_plasmon_eV": 10.32, "interband_onset_eV": null, "reflectance_percent": {"450 nm": 60, "550 nm": 58, "633 nm": 59, "650 nm": 60}, "permittivity_at_633_nm": {"ε1": -0.29, "ε2": 28}, "dip_in_reflectance": {"wavelength_nm": 510, "reflectance_percent": 56}, "interband_ε2": {"0.5 eV": 56, "0.75 eV": 85, "1 eV": 60, "1.25 eV": 48, "1.5 eV": 37, "2 eV": 27, "3 eV": 23, "5 eV": 8.7}, "plasmonic_quality_−ε1/ε2_at_633_nm": 0.01, "colour_CIELAB": {"L*": 81, "a*": 2, "b*": -2, "C*": 3}, "sunlight_absorbed_by_an_opaque_piece_percent": 37, "daylight_through_a_10_nm_film_percent": 16, "absorption_of_a_small_sphere_in_water_um2_per_um3": {"400 to 700 nm": 9.8, "700 to 1350 nm": 3.4}, "mean_interband_ε2_from_800_to_2500_nm": 59}, "ground_state": {"method": "r²SCAN", "program": "dft", "energy_above_hull_meV_per_atom": 235, "magnetic_order": "ferrimagnetic"}, "notes_on_the_results": {"notes": ["The mean ε₁ first rises through zero at 0.41 eV, but with an ε₂ of 68 that is too damped to count as a plasmon. The lowest zero that is sharp, or has little loss, is the plasmon at 10.32 eV.", "Up to 8 eV, the mean ε₂ of the transitions between bands has a local peak of 85 at 0.8 eV. It is already over 1 at 0.3 eV, the lowest energy that is looked at, so no onset is given. A clear window, in which it stays under 1 just above the plasmon, is looked for only where the plasmon lies under 5 eV.", "The absorption of a small sphere of it in water has no strong, clear peak between 0.5 and 5 eV, but rises to 54 μm² per μm³ by 5 eV. The sphere's plasmon needs ε₁ near −3.5 and a small ε₂."]}, "run_times": {"this_property": ["r²SCAN single point with independent-particle optics (6 atoms, 11×11×11 k-mesh, 107 bands, k·p interpolation between the k-points, spin-polarised): 1.7 min on 4 vCPUs (AMD EPYC)."]}}